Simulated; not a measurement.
{"formula": "CsSc(SeO3)2", "space_group": "Pnma", "property": "each d shell's own U and V, and the gap and moments with them", "method": {"name": "linear response for U and V, starting from the crystal as relaxed in r²SCAN", "program": "dft", "settings": {"element": "Sc"}, "run_in": "PBEsol+U+V", "as_run": ["The DFT code calculated U and V by linear response in PBEsol, without spin and with no atom moved, and repeated that until they were self-consistent."], "by_quantity": ["band gap: PBEsol with its own U and V"], "in_general": "U, the repulsion within a d shell, and V, that with the ligands' p shells, come from their occupations' response to shifted levels, self-consistently in PBEsol, on the ground state's structure and magnetic order. A U belongs to its functional and orbitals, here the 2+ ions'. Gaps missed measured ones by 0.7 eV on average. A 3d oxide's valence top can be falsely O p, as in LiCoO₂. The DFT code calculates the states, their responses and each U and V. Our own scripts take means, gaps and orbitals' shares from its outputs, and the middle of any V that it gives only as a range.", "caveats": ["U and V are calculated, but the orbitals on which they act were chosen here partly for giving gaps nearer to some measured ones, perhaps including this crystal's."]}, "notes": ["The DFT code calculated U and V by linear response in PBEsol, without spin and with no atom moved, and repeated that until they were self-consistent."], "structure": {"cell": {"a": 17.629, "b": 5.629, "c": 7.015}, "sites": [["Cs", "4c", 0.1064, 0.25, 0.1299], ["Sc", "4c", 0.3705, 0.25, 0.1465], ["Se", "4c", 0.0314, 0.25, 0.6091], ["Se", "4c", 0.2505, 0.25, 0.5844], ["O", "4c", 0.315, 0.25, 0.405], ["O", "4c", 0.4348, 0.25, 0.8848], ["O", "8d", 0.0524, 0.0139, 0.7518], ["O", "8d", 0.1953, 0.0164, 0.5209]], "relaxed_in": "r²SCAN", "starting_structure": "a measured one from the Crystallography Open Database"}, "values": {"mean_U_by_linear_response_in_eV": 5.22, "mean_V_to_the_ligands_by_linear_response_in_eV": 1.33, "band_gap_by_PBEsol+U+V_in_eV": 4.59, "largest_moment_of_an_atom_by_PBEsol+U+V_in_μB": 0, "d_share_of_the_valence-band_top_by_PBEsol+U+V_in_%": 1}, "notes_on_the_results": {"notes": ["U: Sc 5.22 eV. V: Sc–O 1.66 eV at 2.06 Å and 1.16 eV at 2.16 Å, with 1.18 to 1.41 eV at lengths between.", "Raising the d levels of one Sc atom drives electrons out of its shell at 0.171 per eV with the potential held, and at 0.0992 once the other electrons have responded. U is roughly the difference of those two rates' reciprocals.", "Occupations of the natural d orbitals, out of 1: Sc, 1.05 electrons, 0.16 × 2, 0.07 × 3 of each spin.", "Band gap: U and V give 4.59 eV, the same U alone gives 4.59 eV, and plain PBEsol gives 4.26 eV.", "Within 0.3 eV of the k-mesh's band edges, the valence band is 78% O p and 10% Se p, and the conduction band 45% Se p, 18% O p, 13% Sc d and 24% other orbitals. Here d is counted on the 2+ ions' orbitals, and the other orbitals are all the rest, such as s bands and the other cations' empty shells."]}, "run_times": {"this_calculation": ["PBEsol+U+V self-consistent Hubbard parameters by DFPT with ground states and bands (40 atoms, 4 k-points, 4-point q-mesh): 24 min on 32 vCPUs (Intel Xeon)."]}}